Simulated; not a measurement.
{"formula": "La3Ga5TaO14", "space_group": "P321", "property": "lattice thermal conductivity", "of": {"temperature_K": 300}, "method": {"name": "harmonic phonons by finite displacements in r²SCAN", "program": "Our DFT code for the forces and phonopy 4.13 for the interpolation, with our own scripts for the force constants and sums", "known_error": "In our tests of r²SCAN, 11 of 136 crystals with a measured structure had an imaginary mode, and in 7 crystals whose lowest mode was at 20i to 73i cm⁻¹, VASP's lay within 9 cm⁻¹ of it."}, "notes": ["The electrons are smeared by 0.15 eV, which weakens any anomaly that comes from the Fermi surface.", "In a metal an imaginary mode can depend on the functional: in our test on a compound without moments, one of about 70i cm⁻¹ in r²SCAN was a real 75 in PBEsol.", "The k-points can move a metal's low modes far: in our tests a denser mesh raised one by half in one metal, and made a large imaginary one real in another.", "The values leave out spin–orbit coupling."], "structure": {"cell": {"a": 8.243, "c": 5.227}, "sites": [["La", "3e", 0.4267, 0, 0], ["Ga", "2d", "1/3", "2/3", 0.4699], ["Ga", "3f", 0.7581, 0, 0.5], ["Ta", "1a", 0, 0, 0], ["O", "2d", "1/3", "2/3", 0.8168], ["O", "6g", 0.0773, 0.2198, 0.7622], ["O", "6g", 0.1453, 0.6875, 0.3058]], "relaxed_in": "r²SCAN", "starting_structure": "a calculated one from the Materials Project"}, "values": {"conductivity_W_per_m_K": null}, "ground_state": {"method": "r²SCAN", "program": "our DFT code", "energy_above_hull_meV_per_atom": 71, "magnetic_order": "none"}, "notes_on_the_results": {"notes": ["No conductivity was calculated, since the Boltzmann equation needs every phonon to be real.", "There are imaginary modes at 2 of the 4 wavevectors that were calculated. The lowest calculated mode is 27i cm⁻¹ at Γ. It has 53% of its kinetic energy on O, 28% on La and 10% on Ga. O moves furthest. So the crystal, as calculated, would distort at 0 K, unless zero-point motion prevents it. Heat can make such a structure stable, which harmonic phonons can't show. The interpolation between the waves goes down to 45i cm⁻¹, which may be its own error.", "The remaining notes are on the crystal's structure and ground state.", "The ground state's Fermi level lies about 0.8 eV above a gap of about 4.3 eV, with 1 electron between them for every 23 atoms.", "Spin–orbit coupling takes the ground state's density of states at the Fermi level from 0.15 to 0.10 per eV per atom."]}, "run_times": {"this_property": ["Our DFT code, r²SCAN single point, 173 runs: from 23 s (23 atoms, 216 k-points) to 8.6 min (46 atoms, 288 k-points) on 16 vCPUs, summing to 7.1 h.", "phonopy, phonon spectrum and thermal properties from given force constants (23 atoms): 3 s on 4 vCPUs (AMD EPYC).", "phonopy, phonon density of states from given force constants (23 atoms): 2 s on 4 vCPUs (AMD EPYC).", "Together these used 113 vCPU-hours."]}}